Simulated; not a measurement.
{"formula": "Cs2GeCl4", "space_group": "I4/mmm", "property": "spin–orbit splittings at the band edges", "method": {"name": "r²SCAN with spin–orbit coupling", "program": "dft", "known_error": "In our tests on 11 semiconductors with no atom heavier than tellurium, r²SCAN's split-off energies were typically 5% under the measured ones (in Carrier and Wei, arXiv:cond-mat/0403409), while its gaps are usually too narrow, and its spin splittings have had only one test against measurement (Sakano et al., arXiv:1205.3005)."}, "notes": ["The bands, and so the gap, were made self-consistent with spin–orbit coupling, with no atom moved.", "The crystal has an inversion, which with time reversal keeps every level twofold, so no band's spins are split.", "Coordinates of k are in the reciprocal axes of the conventional cell.", "The remaining notes are on the crystal's structure and ground state.", "The gap of a halide in r²SCAN+rVV10 is typically 25 to 35% too narrow, by our tests."], "values": {"r²SCAN_gap_without_the_coupling_eV": 1.67, "r²SCAN_gap_with_the_coupling_eV": 1.62, "valence_top_at": "zone-boundary point k = (0.5, 0.5, 0)", "conduction_bottom_at": "zone-boundary point k = (0.5, 0.5, 0)", "valence_spin_splitting_meV": 0, "valence_spin_splitting_coefficient_α_eV_Å": 0, "conduction_spin_splitting_meV": 0, "conduction_spin_splitting_coefficient_α_eV_Å": 0}, "structure": {"cell": {"a": 5.221, "c": 17.04}, "sites": [["Cs", "4e", 0, 0, 0.3575], ["Ge", "2a", 0, 0, 0], ["Cl", "4c", 0, 0.5, 0], ["Cl", "4e", 0, 0, 0.1564]], "relaxed_in": "r²SCAN+rVV10", "starting_structure": "a calculated one from the Open Quantum Materials Database"}, "ground_state": {"method": "r²SCAN+rVV10", "program": "dft", "energy_above_hull_meV_per_atom": 20, "magnetic_order": "none"}, "notes_on_the_results": {"notes": ["Without the coupling, neither edge is a threefold level that lies clear of the other bands, so no split-off energy is given."]}, "run_times": {"this_property": ["r²SCAN single point, 2 runs (7 atoms): 8 s (36 k-points) and 14 s (147 k-points) on 4 vCPUs (Intel Xeon).", "r²SCAN single point with band energies, 6 runs (7 atoms, 36 k-points): from 4 s (bands at 7 k-points) to 20 s (bands at 51 k-points) on 4 vCPUs (Intel Xeon), summing to 59 s.", "r²SCAN+SOC single point with band energies (7 atoms, 36 k-points, with a search for the band edges over many further k-points): 17 s on 16 vCPUs (Intel Xeon).", "Together these used 9.9 vCPU-minutes."]}}